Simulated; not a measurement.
{"series": "decomposition of an adsorbed fragment, as the crystal changes (reaction: SiH₂* → SiH* + H*; face: (001)-2×1; cover of the other sites: none; site: neighbouring atoms of two dimers in one row, bridged; strain: strained by −3.0% in its plane)", "what_changes": "the crystal", "about": "These values are gathered from the members' own records, and the series may have further members that aren't given here. A pair of members is compared in the methods that have both. The methods disagree on it if two put it in opposite orders, each by more than any stated margin, and it's otherwise too close to tell if one is within that margin. Signs are counted likewise. A percentage is null where the mean size is within the margin. Agreement between methods doesn't show that they're right.", "quantities": [{"quantity": "the barrier from the lowest earlier minimum on the surface to the saddle, in eV", "methods_and_checks": ["Plane-wave PAW DFT on slabs in the DFT code, with no zero-point terms. A learned potential proposed the structures, r²SCAN+rVV10 converged them, and any other method is a single point on those. This sort of step missed our check against measurements. Against a barrier that we estimated from the measured lifetime of SiH₃ on Si(001) and an assumed prefactor, with zero-point terms added and the lowest of our mechanisms, r²SCAN+rVV10 was 0.34 eV too low (36% of its size). On the same structures the error was 0.34 eV (37%) in HSE06-D3(BJ), 0.53 eV (56%) in rev-vdW-DF2, 0.40 eV (43%) in RPBE. RPBE has no dispersion term, so can put a state that dispersion binds, as it does a large adsorbed molecule, far too high. The methods' agreement is therefore also counted without it."], "members": [{"member": "Ge, bridging neighbouring atoms of two dimers in one row (Ge and Ge)", "note": "Its own record lists a doubt.", "r²SCAN+rVV10": 1.17, "HSE06-D3(BJ)": 1.24, "rev-vdW-DF2": 1.11, "RPBE": 1.16}, {"member": "Si, bridging neighbouring atoms of two dimers in one row (Si and Si)", "note": "Its own record lists a doubt.", "r²SCAN+rVV10": 1.03, "HSE06-D3(BJ)": 1.06, "rev-vdW-DF2": 0.75, "RPBE": 0.78}], "agreement": {"margin": 0.03, "all methods but RPBE": {"on_each_member's_sign": {"agree": 2, "disagree": 0}, "on_each_pair's_order": {"agree": 1, "disagree": 0}}, "all methods": {"on_each_member's_sign": {"agree": 2, "disagree": 0}, "on_each_pair's_order": {"agree": 1, "disagree": 0}}, "HSE06-D3(BJ) against r²SCAN+rVV10": {"on_each_member's_sign": {"agree": 2, "disagree": 0}, "on_each_pair's_order": {"agree": 1, "disagree": 0}, "mean_difference": 0.05, "mean_absolute_difference_as_percent_of_the_mean_size": 4.5, "mean_absolute_difference_in_changes_between_members_as_percent_of_their_mean_size": 28.6}, "rev-vdW-DF2 against r²SCAN+rVV10": {"on_each_member's_sign": {"agree": 2, "disagree": 0}, "on_each_pair's_order": {"agree": 1, "disagree": 0}, "mean_difference": -0.17, "mean_absolute_difference_as_percent_of_the_mean_size": 15.5, "mean_absolute_difference_in_changes_between_members_as_percent_of_their_mean_size": 157.1}, "RPBE against r²SCAN+rVV10": {"on_each_member's_sign": {"agree": 2, "disagree": 0}, "on_each_pair's_order": {"agree": 1, "disagree": 0}, "mean_difference": -0.13, "mean_absolute_difference_as_percent_of_the_mean_size": 11.8, "mean_absolute_difference_in_changes_between_members_as_percent_of_their_mean_size": 171.4}}}, {"quantity": "the largest rise on the whole way from the reactants to the products, any desorption included, in eV", "methods_and_checks": ["Plane-wave PAW DFT on slabs in the DFT code, with no zero-point terms. A learned potential proposed the structures, r²SCAN+rVV10 converged them, and any other method is a single point on those. This sort of step missed our check against measurements. Against a barrier that we estimated from the measured lifetime of SiH₃ on Si(001) and an assumed prefactor, with zero-point terms added and the lowest of our mechanisms, r²SCAN+rVV10 was 0.34 eV too low (36% of its size). On the same structures the error was 0.34 eV (37%) in HSE06-D3(BJ), 0.53 eV (56%) in rev-vdW-DF2, 0.40 eV (43%) in RPBE. RPBE has no dispersion term, so can put a state that dispersion binds, as it does a large adsorbed molecule, far too high. The methods' agreement is therefore also counted without it."], "members": [{"member": "Ge, bridging neighbouring atoms of two dimers in one row (Ge and Ge)", "note": "Its own record lists a doubt.", "r²SCAN+rVV10": 1.17, "HSE06-D3(BJ)": 1.24, "rev-vdW-DF2": 1.11, "RPBE": 1.16}, {"member": "Si, bridging neighbouring atoms of two dimers in one row (Si and Si)", "note": "Its own record lists a doubt.", "r²SCAN+rVV10": 1.03, "HSE06-D3(BJ)": 1.06, "rev-vdW-DF2": 0.75, "RPBE": 0.78}], "agreement": {"margin": 0.03, "all methods but RPBE": {"on_each_member's_sign": {"agree": 2, "disagree": 0}, "on_each_pair's_order": {"agree": 1, "disagree": 0}}, "all methods": {"on_each_member's_sign": {"agree": 2, "disagree": 0}, "on_each_pair's_order": {"agree": 1, "disagree": 0}}, "HSE06-D3(BJ) against r²SCAN+rVV10": {"on_each_member's_sign": {"agree": 2, "disagree": 0}, "on_each_pair's_order": {"agree": 1, "disagree": 0}, "mean_difference": 0.05, "mean_absolute_difference_as_percent_of_the_mean_size": 4.5, "mean_absolute_difference_in_changes_between_members_as_percent_of_their_mean_size": 28.6}, "rev-vdW-DF2 against r²SCAN+rVV10": {"on_each_member's_sign": {"agree": 2, "disagree": 0}, "on_each_pair's_order": {"agree": 1, "disagree": 0}, "mean_difference": -0.17, "mean_absolute_difference_as_percent_of_the_mean_size": 15.5, "mean_absolute_difference_in_changes_between_members_as_percent_of_their_mean_size": 157.1}, "RPBE against r²SCAN+rVV10": {"on_each_member's_sign": {"agree": 2, "disagree": 0}, "on_each_pair's_order": {"agree": 1, "disagree": 0}, "mean_difference": -0.13, "mean_absolute_difference_as_percent_of_the_mean_size": 11.8, "mean_absolute_difference_in_changes_between_members_as_percent_of_their_mean_size": 171.4}}}, {"quantity": "the reaction energy, in eV", "methods_and_checks": ["Plane-wave PAW DFT on slabs in the DFT code, with no zero-point terms. A learned potential proposed the structures, r²SCAN+rVV10 converged them, and any other method is a single point on those. This sort of step missed our check against measurements. Against a barrier that we estimated from the measured lifetime of SiH₃ on Si(001) and an assumed prefactor, with zero-point terms added and the lowest of our mechanisms, r²SCAN+rVV10 was 0.34 eV too low (36% of its size). On the same structures the error was 0.34 eV (37%) in HSE06-D3(BJ), 0.53 eV (56%) in rev-vdW-DF2, 0.40 eV (43%) in RPBE. RPBE has no dispersion term, so can put a state that dispersion binds, as it does a large adsorbed molecule, far too high. The methods' agreement is therefore also counted without it."], "members": [{"member": "Ge, bridging neighbouring atoms of two dimers in one row (Ge and Ge)", "note": "Its own record lists a doubt.", "r²SCAN+rVV10": -0.2, "HSE06-D3(BJ)": -0.16, "rev-vdW-DF2": -0.07, "RPBE": 0.01}, {"member": "Si, bridging neighbouring atoms of two dimers in one row (Si and Si)", "note": "Its own record lists a doubt.", "r²SCAN+rVV10": -0.44, "HSE06-D3(BJ)": -0.42, "rev-vdW-DF2": -0.61, "RPBE": -0.51}], "agreement": {"margin": 0.03, "all methods but RPBE": {"on_each_member's_sign": {"agree": 2, "disagree": 0}, "on_each_pair's_order": {"agree": 1, "disagree": 0}}, "all methods": {"on_each_member's_sign": {"agree": 1, "disagree": 0, "too_close_to_tell": 1}, "on_each_pair's_order": {"agree": 1, "disagree": 0}}, "HSE06-D3(BJ) against r²SCAN+rVV10": {"on_each_member's_sign": {"agree": 2, "disagree": 0}, "on_each_pair's_order": {"agree": 1, "disagree": 0}, "mean_difference": 0.03, "mean_absolute_difference_as_percent_of_the_mean_size": 9.4, "mean_absolute_difference_in_changes_between_members_as_percent_of_their_mean_size": 8.3}, "rev-vdW-DF2 against r²SCAN+rVV10": {"on_each_member's_sign": {"agree": 2, "disagree": 0}, "on_each_pair's_order": {"agree": 1, "disagree": 0}, "mean_difference": -0.02, "mean_absolute_difference_as_percent_of_the_mean_size": 46.9, "mean_absolute_difference_in_changes_between_members_as_percent_of_their_mean_size": 125.0}, "RPBE against r²SCAN+rVV10": {"on_each_member's_sign": {"agree": 1, "disagree": 0, "too_close_to_tell": 1}, "on_each_pair's_order": {"agree": 1, "disagree": 0}, "mean_difference": 0.07, "mean_absolute_difference_as_percent_of_the_mean_size": 43.8, "mean_absolute_difference_in_changes_between_members_as_percent_of_their_mean_size": 116.7}}}]}